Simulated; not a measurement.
{"formula": "Ti3Ir4Zn", "space_group": "Pmma", "property": "optical response and colour of a metal", "method": {"name": "r²SCAN", "program": "dft", "known_error": "In our tests on 21 metals, its reflectance near 633 nm missed the measured one by 4 percentage points in the median, but by 19 to 28 in copper, TiN and AuAl₂, and in an earlier test by 38 in VN."}, "notes": ["The spectrum is that of independent particles, without local fields or spin–orbit coupling. The free electrons' damping isn't calculated, but taken as 0.1 eV. The transitions between bands are smeared by 0.1 eV, and their lifetimes, which would smooth peaks and dips, are left out.", "A reflectance is a flat surface's at normal incidence, and the colour is that of its mirror reflection in daylight. They and ε are means over polarisations. The film is free-standing and has that mean ε, and the sunlight is AM1.5G. The sphere is far smaller than the wavelength, and a value for a range is a mean over photon energy. The dip is the lowest clear local minimum from 390 to 750 nm, and its place is only rough.", "The lowest plasmon is taken as the first energy at which ε₁ rises through zero with an ε₂ under 2, or under 5 if that zero is sharp. The strongest peak of energy loss can lie far higher. Over 8 eV ε₁ often grazes zero, so the plasmon can be many eV wide, and another zero could have counted. Its energy hasn't been tested against measurement."], "values": {"unscreened_plasma_energy_of_free_electrons_eV": 3.62, "least_unscreened_plasma_energy_over_polarisations_eV": 1.98, "polarisation_of_plasmon_and_onset": "along c", "lowest_plasmon_eV": 13.93, "interband_onset_eV": null, "reflectance_percent": {"450 nm": 53, "550 nm": 53, "633 nm": 52, "650 nm": 52}, "permittivity_at_633_nm": {"ε1": 11, "ε2": 26}, "dip_in_reflectance": {"wavelength_nm": 700, "reflectance_percent": 52}, "interband_ε2": {"0.5 eV": 49, "0.75 eV": 32, "1 eV": 30, "1.25 eV": 27, "1.5 eV": 24, "2 eV": 25, "3 eV": 25, "5 eV": 13}, "colour_CIELAB": {"L*": 78, "a*": 0, "b*": -1, "C*": 1}, "sunlight_absorbed_by_an_opaque_piece_percent": 44, "daylight_through_a_10_nm_film_percent": 17, "width_of_hyperbolic_range_eV": 0.0, "absorption_of_a_small_sphere_in_water_um2_per_um3": {"400 to 700 nm": 8.5, "700 to 1350 nm": 4.4}, "mean_interband_ε2_from_800_to_2500_nm": 31}, "structure": {"cell": {"a": 8.871, "b": 5.883, "c": 4.46}, "sites": [["Ti", "2a", 0, 0, 0], ["Ti", "2e", 0.25, 0, 0.4573], ["Ti", "2f", 0.25, 0.5, 0.4413], ["Ir", "4h", 0, 0.2471, 0.5], ["Ir", "4k", 0.25, 0.2506, 0.9441], ["Zn", "2b", 0, 0.5, 0]], "relaxed_in": "r²SCAN", "starting_structure": "a calculated one from the Alexandria database"}, "ground_state": {"method": "r²SCAN", "program": "dft", "energy_above_hull_meV_per_atom": 57, "magnetic_order": "none"}, "notes_on_the_results": {"notes": ["The free electrons' plasma energy is 3.62 eV (4.2 along a, 2.0 along b and 4.2 along c). The plasmon is given for light polarised along c, where the crystal conducts best. That polarisation's ε₁ first rises through zero at 1.12 eV, but with an ε₂ of 32 that is too damped to count as a plasmon. The lowest zero that is sharp, or has little loss, is the plasmon at 13.93 eV.", "For light polarised along c, the ε₂ of the transitions between bands is already over 1 at 0.3 eV, the lowest energy that is looked at, so no onset is given. A clear window, in which it stays under 1 just above the plasmon, is looked for only where the plasmon lies under 5 eV.", "At 633 nm, by axis, ε is 10 + 18i along a, 15 + 40i along b and 7.9 + 20i along c. Depending on the polarisation, it reflects 47% along a, 60% along b and 49% along c, a contrast of 14 points by the unrounded values.", "The absorption of a small sphere of it in water has no strong, clear peak between 0.5 and 5 eV, but rises to 38 μm² per μm³ by 5 eV. The sphere's plasmon needs ε₁ near −3.5 and a small ε₂.", "From 0.58 eV to 1.21 eV, ε₁ is negative for one polarisation and positive for another, and that is the widest of several such stretches. But to count as hyperbolic it has to be larger in size than ε₂ in both, and no such range is 0.05 eV wide. Within that stretch it comes nearest at 0.69 eV, where ε is −23 + 52i along a, 15 + 23i along b and −26 + 39i along c."]}, "run_times": {"this_property": ["r²SCAN single point with independent-particle optics (16 atoms, 280 k-points, 140-point k-mesh for the optics, 262 bands, k·p interpolation between the k-points): 49 s on 16 vCPUs (AMD EPYC)."]}}